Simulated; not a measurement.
{"formula": "KScCrBr6", "space_group": "C2/c", "property": "magnetocrystalline anisotropy and orbital moments", "method": {"name": "r²SCAN with spin–orbit coupling, in the projected form, by second variation", "program": "dft", "known_error": "Our tests hardly cover such a crystal, and so don't give its error. r²SCAN has no unique form for spins that can tilt. On 60 random magnets with small cells, in the DFT code but with older PAW data and coarser k-meshes, the spin–orbit part in its multicollinear form, which we trust less, differed from the projected form's by a median of 21%, and had the other sign for 6. In the projected form, second variation came within 10% of self-consistent runs for 56 of the 58 of those that had both."}, "notes": ["These values belong to the calculated collinear order, which may well not be the real one, and another order would have others.", "An element's sites are numbered as they come in the structure.", "The remaining notes are on the crystal's structure and ground state.", "In our tests on five chlorides and bromides, the gap in r²SCAN with a U was up to 1.5 eV too narrow.", "r²SCAN+U+rVV10 can choose the wrong magnetic order, or give one to a crystal that really has none.", "With a U, an order of the d orbitals can distort a crystal far more than it really does."], "caution": "Some of these results are doubtful; see the notes after them.", "structure": {"cell": {"a": 7.055, "b": 11.574, "c": 14.032, "beta": 92.73}, "sites": [["K", "4a", 0, 0, 0], ["Sc", "4e", 0, 0.3346, 0.25], ["Cr", "4e", 0, 0.6731, 0.25], ["Br", "8f", 0.1238, 0.4884, 0.8605], ["Br", "8f", 0.1739, 0.1935, 0.3667], ["Br", "8f", 0.1849, 0.1738, 0.8507]], "relaxed_in": "r²SCAN+U+rVV10 (U = 1 eV on Cr)", "starting_structure": "a calculated one from the Alexandria database"}, "values": {"anisotropy_constant_MJ_per_m3": 0.097, "anisotropy_energy_meV_per_magnetic_atom": 0.17, "easy_axis": "[1 0 −0.39]", "hard_axis": "b", "direction_is_clear_of_the_known_error": null, "spin_magnetisation_T": 0.16, "orbital_moments_μB": {"spins along [1 0 −0.39]": {"Cr": -0.006, "Br3": 0.002}, "spins along [1 0 0.63]": {"Cr": 0.003, "Br3": 0.001}}}, "ground_state": {"method": "r²SCAN+U+rVV10", "program": "dft", "energy_above_hull_meV_per_atom": 28, "magnetic_order": "ferromagnetic", "kind_of_order_is_decided_in_this_method": false}, "notes_on_the_results": {"notes": ["These values may be far off, even in sign, since it is an insulator whose Cr has 4 of one spin's d orbitals, and none of the other's, over 80% full.", "Spin–orbit coupling is added to the collinear state by second variation. In r²SCAN the spin moments within atomic spheres are Cr 3.55 μB. This calculation leaves out the U, so its moments and gap differ from the ground state's. Without spin–orbit coupling, and on a rough k-mesh, the gap is about 1.0 eV.", "The easiest direction comes out as [1 0 −0.39]. Spins along [1 0 0.63] cost 0.173 meV per magnetic atom more, and along b, the hardest, 0.191. The barrier between the first two is K = 0.097 MJ/m³. In our tests on insulators semilocal functionals have missed by as much as this K, so which direction is easiest is in some doubt.", "In meV per magnetic atom, the energy along [1 0 0.63] less that along [1 0 −0.39] is made of +0.171 from spin–orbit coupling in second variation and +0.002 from the dipolar fields between the atoms (without a sample's shape). Half the change in each element's spin–orbit energy is K +0.000, Sc −0.001, Cr +0.241, Br −0.067. That splits what two elements cause together equally between them, and would add up to the first part if second order were exact.", "Orbital moments are means over a site's atoms, projected on orthogonalised (Löwdin) atomic orbitals, in second variation, and positive where parallel to the atom's spin.", "The anisotropy field 2|K|/M would be 1.50 T and the hardness 2.14, but no field, magnetic hardness or energy product is given as a value where μ₀M is under 0.2 T.", "The dipolar part is summed over the spin density of the run without spin–orbit coupling. It leaves out each atom's field on itself, taking an atom to be all the points that lie nearest to it. With touching spheres as the atoms, it would be +0.007 meV per magnetic atom, in place of +0.002.", "In its projected form, r²SCAN sees the spin density only along the direction that is being tested, so a tilt of the spins away from that direction has no exchange field.", "The finest k-mesh has 240 points, with a smearing of 0.05 eV. The directions are compared by their free energies at that smearing. The PAW data and the cutoff, of 528 eV, are the defaults of the DFT code.", "The anisotropy is for 0 K, and includes the dipolar energy. We haven't tested the orbital moments against measurements. The anisotropy belongs to the distorted crystal, and can be quite different in space group P-31c, with which the relaxation began.", "The remaining notes are on the crystal's structure and ground state.", "The crystal's relaxation began in space group P-31c with 18 atoms in the primitive cell, and didn't keep that symmetry.", "The magnetic order is undecided, since the lowest states are too close to rank with confidence."]}, "run_times": {"this_property": ["r²SCAN single point, 2 runs (18 atoms, spin-polarised): 52 s (24 k-points) and 53 s (30 k-points) on 4 vCPUs (Intel Xeon).", "NumPy and SciPy, dipolar sum over the spin density: 43 s on 4 vCPUs (Intel Xeon).", "r²SCAN single point with force-theorem magnetic anisotropy, continued from the converged state, 2 runs (18 atoms, 30 k-points, spin-polarised): 3.0 min and 8.6 min (240-point k-mesh for the non-self-consistent bands) on 4 vCPUs (Intel Xeon).", "Together these used 56 vCPU-minutes."]}}